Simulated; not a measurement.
{"series": "The ions of GaHₙ(NEt2), in the gas", "what_changes": "the number of H ligands, n", "about": "These values are gathered from the members' own records, and the series may have further members that aren't given here. A pair of members is compared in the methods that have both. The methods disagree on it if two put it in opposite orders, each by more than any stated margin, and it's otherwise too close to tell if one is within that margin. Signs are counted likewise. A percentage is null where the mean size is within the margin. Agreement between methods doesn't show that they're right.", "quantities": [{"quantity": "the vertical ionisation energy, in eV", "methods_and_checks": ["Single points in PySCF, in a triple-zeta basis with diffuse functions (quadruple zeta for CCSD(T)), on ωB97X-D3(BJ) structures, with a shared spin–orbit shift and, unless the value is vertical, zero-point energy. A member may never have been made. The check that follows covers only the members that are marked as within it. On 58 measured vertical ionisation energies of main-group molecules (all closed-shell, and mostly halides, hydrides and organics), ωB97M-V is off by a mean of 0.14 eV (1.3%), which passes the limit of 3% that was set beforehand, as do its trends."], "members": [{"member": "Ga(NEt2)", "note": "It's within the check.", "ωB97M-V": 7.73, "PBE0-D3(BJ)": 7.63, "r²SCAN-D4": 7.63, "B2GP-PLYP-D3(BJ)": 7.79, "CCSD(T)": 7.86}, {"member": "GaH2(NEt2)", "note": "It's within the check.", "ωB97M-V": 8.14, "PBE0-D3(BJ)": 8.0, "r²SCAN-D4": 7.97, "B2GP-PLYP-D3(BJ)": 8.16, "CCSD(T)": 8.25}], "agreement": {"margin": 0.05, "all methods": {"on_each_member's_sign": {"agree": 2, "disagree": 0}, "on_each_pair's_order": {"agree": 1, "disagree": 0}}, "PBE0-D3(BJ) against ωB97M-V": {"on_each_member's_sign": {"agree": 2, "disagree": 0}, "on_each_pair's_order": {"agree": 1, "disagree": 0}, "mean_difference": -0.12, "mean_absolute_difference_as_percent_of_the_mean_size": 1.5, "mean_absolute_difference_in_changes_between_members_as_percent_of_their_mean_size": 9.8}, "r²SCAN-D4 against ωB97M-V": {"on_each_member's_sign": {"agree": 2, "disagree": 0}, "on_each_pair's_order": {"agree": 1, "disagree": 0}, "mean_difference": -0.135, "mean_absolute_difference_as_percent_of_the_mean_size": 1.7, "mean_absolute_difference_in_changes_between_members_as_percent_of_their_mean_size": 17.1}, "B2GP-PLYP-D3(BJ) against ωB97M-V": {"on_each_member's_sign": {"agree": 2, "disagree": 0}, "on_each_pair's_order": {"agree": 1, "disagree": 0}, "mean_difference": 0.04, "mean_absolute_difference_as_percent_of_the_mean_size": 0.5, "mean_absolute_difference_in_changes_between_members_as_percent_of_their_mean_size": 9.8}, "CCSD(T) against ωB97M-V": {"on_each_member's_sign": {"agree": 2, "disagree": 0}, "on_each_pair's_order": {"agree": 1, "disagree": 0}, "mean_difference": 0.12, "mean_absolute_difference_as_percent_of_the_mean_size": 1.5, "mean_absolute_difference_in_changes_between_members_as_percent_of_their_mean_size": 4.9}}}, {"quantity": "the adiabatic ionisation energy, in eV", "methods_and_checks": ["Single points in PySCF, in a triple-zeta basis with diffuse functions (quadruple zeta for CCSD(T)), on ωB97X-D3(BJ) structures, with a shared spin–orbit shift and, unless the value is vertical, zero-point energy. A member may never have been made. Each ion has the lowest form that any start reached. Other isomers weren't searched for, and may lie lower. The check that follows covers only the members that are marked as within it. On 34 measured adiabatic ionisation energies of main-group molecules (mostly small hydrides, halides and alkyls, and none of Ga, In, Sn or Zn), ωB97M-V is off by a mean of 0.16 eV (1.6%), which passes the limit of 3% that was set beforehand, as do its trends."], "members": [{"member": "Ga(NEt2)", "ωB97M-V": 7.2, "PBE0-D3(BJ)": 7.1, "r²SCAN-D4": 7.14, "B2GP-PLYP-D3(BJ)": 7.26, "CCSD(T)": 7.36}, {"member": "GaH2(NEt2)", "ωB97M-V": 7.7, "PBE0-D3(BJ)": 7.57, "r²SCAN-D4": 7.53, "B2GP-PLYP-D3(BJ)": 7.71, "CCSD(T)": 7.82}], "agreement": {"margin": 0.05, "all methods": {"on_each_member's_sign": {"agree": 2, "disagree": 0}, "on_each_pair's_order": {"agree": 1, "disagree": 0}}, "PBE0-D3(BJ) against ωB97M-V": {"on_each_member's_sign": {"agree": 2, "disagree": 0}, "on_each_pair's_order": {"agree": 1, "disagree": 0}, "mean_difference": -0.115, "mean_absolute_difference_as_percent_of_the_mean_size": 1.5, "mean_absolute_difference_in_changes_between_members_as_percent_of_their_mean_size": 6.0}, "r²SCAN-D4 against ωB97M-V": {"on_each_member's_sign": {"agree": 2, "disagree": 0}, "on_each_pair's_order": {"agree": 1, "disagree": 0}, "mean_difference": -0.115, "mean_absolute_difference_as_percent_of_the_mean_size": 1.5, "mean_absolute_difference_in_changes_between_members_as_percent_of_their_mean_size": 22.0}, "B2GP-PLYP-D3(BJ) against ωB97M-V": {"on_each_member's_sign": {"agree": 2, "disagree": 0}, "on_each_pair's_order": {"agree": 1, "disagree": 0}, "mean_difference": 0.035, "mean_absolute_difference_as_percent_of_the_mean_size": 0.5, "mean_absolute_difference_in_changes_between_members_as_percent_of_their_mean_size": 10.0}, "CCSD(T) against ωB97M-V": {"on_each_member's_sign": {"agree": 2, "disagree": 0}, "on_each_pair's_order": {"agree": 1, "disagree": 0}, "mean_difference": 0.14, "mean_absolute_difference_as_percent_of_the_mean_size": 1.9, "mean_absolute_difference_in_changes_between_members_as_percent_of_their_mean_size": 8.0}}}, {"quantity": "the peak of the total cross section for ionisation by electrons, in Å²", "methods_and_checks": ["The binary-encounter-Bethe (BEB) model, on PySCF's Hartree–Fock orbitals with its threshold moved to DFT's ionisation energy, or on G₀W₀'s levels from ωB97X-D3(BJ). Both have core potentials beyond Ne. On 13 measured peak cross sections of main-group molecules (etchants, CO2 and halides of Si, Ga, Ge and Sn), BEB on Hartree–Fock's levels is off by a mean of 1.54 Å² (20.6%), and it misses the limits that were set beforehand (20% in values, 50% in their differences, and 85% of those with the right sign). On those 13, BEB on G₀W₀'s levels is off by 22.7%, and misses the limits too. On 7 more (alcohols, oxides of nitrogen and C2H2), which are too few to judge, the two are off by 12.5% and 20.6%, or 16.1% and 19.5% with a rough value for SiMe4."], "members": [{"member": "Ga(NEt2)", "BEB on Hartree–Fock's levels": 16.5, "BEB on G₀W₀'s levels": 17.9}, {"member": "GaH2(NEt2)", "BEB on Hartree–Fock's levels": 16.6, "BEB on G₀W₀'s levels": 18.3}], "agreement": {"BEB on G₀W₀'s levels against BEB on Hartree–Fock's levels": {"on_each_member's_sign": {"agree": 2, "disagree": 0}, "on_each_pair's_order": {"agree": 1, "disagree": 0}, "mean_difference": 1.55, "mean_absolute_difference_as_percent_of_the_mean_size": 9.4, "mean_absolute_difference_in_changes_between_members_as_percent_of_their_mean_size": 300.0}}}, {"quantity": "the mean static electronic polarisability, in Å³", "methods_and_checks": ["ωB97M-V without its VV10 term, in PySCF, with all electrons in x2c-TZVPPall and diffuse functions. The polarisability is the electronic part alone, from the dipole in small static fields. The check that follows covers only the members that are marked as within it. On 16 measured polarisabilities (of hydrides, halides, three metallocenes and OsO4), ωB97M-V is off by a mean of 0.31 Å³ (3.6%), which passes the limit of 6% that was set beforehand, as do its trends."], "members": [{"member": "Ga(NEt2)", "ωB97M-V": 14.3}, {"member": "GaH2(NEt2)", "ωB97M-V": 13.6}]}]}